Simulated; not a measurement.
{"formula": "CaMgSi2O6", "space_group": "C2/c", "property": "the elastic constants, and the bulk, shear and Young's moduli, in a hybrid", "method": {"name": "small strains in a hybrid, starting from the crystal as relaxed in r²SCANh", "program": "dft", "run_in": "r²SCANh", "as_run": ["The DFT code strained the relaxed crystal in r²SCANh. Its stresses are corrected for a coarse k-mesh by runs of r²SCAN."], "by_quantity": ["bulk modulus: r²SCANh, Hill's mean"], "in_general": "The crystal is strained slightly along each independent direction, in the hybrid that relaxed it and its own magnetic order. Each cell's atoms are relaxed on a coarse k-mesh, and r²SCAN's change of stress on a fine one corrects for that, except in a magnetic or correlated insulator, or where a strain nearly closes r²SCAN's gap. The moduli are Hill's means at 0 K. The DFT code relaxes the crystal and each strained cell's atoms, and gives the stresses. Our own scripts combine them and fit the constants."}, "notes": ["The DFT code strained the relaxed crystal in r²SCANh. Its stresses are corrected for a coarse k-mesh by runs of r²SCAN."], "values": {"bulk_modulus_in_GPa": 118, "shear_modulus_in_GPa": 75, "Young's_modulus_in_GPa": 186}, "structure": {"cell": {"a": 9.739, "b": 8.887, "c": 5.247, "beta": 105.95}, "sites": [["Ca", "4e", 0, 0.1993, 0.25], ["Mg", "4e", 0, 0.5914, 0.25], ["Si", "8f", 0.2137, 0.0934, 0.7695], ["O", "8f", 0.1157, 0.4123, 0.1424], ["O", "8f", 0.1384, 0.2504, 0.6802], ["O", "8f", 0.1495, 0.0174, 0.0032]], "relaxed_in": "r²SCANh", "starting_structure": "a measured one from the Crystallography Open Database"}, "notes_on_the_results": {"notes": ["Elastic constants in GPa (atoms relaxed under strains of about 1%, x along a and y in the plane of a and b): C₁₁ = 218, C₁₂ = 76.6, C₁₃ = 60.2, C₂₂ = 187, C₂₃ = 64.8, C₃₃ = 287, C₄₄ = 84.5, C₅₅ = 60.2, C₆₆ = 78.2, C₁₅ = 21.0, C₂₅ = 12.7, C₃₅ = 23.0, C₄₆ = 5.8.", "A polycrystal, by Hill's mean: bulk modulus 118 GPa, shear modulus 75.1 GPa, Young's modulus 186 GPa, Poisson's ratio 0.24.", "Held at the hybrid's lattice and not its own, and with its atoms relaxed, r²SCAN gives a bulk modulus of 119 GPa and a shear modulus of 74.9 GPa."]}, "run_times": {"this_calculation": ["r²SCAN relaxation in a fixed cell for the elastic constants, 9 runs (20 atoms, 90 k-points): from 17 s to 66 s (both of those: 7 steps) on 16 vCPUs, summing to 6.2 min.", "r²SCANh relaxation in a fixed cell for the elastic constants, 8 runs (20 atoms, 12 k-points): from 58 s (4 steps) to 3.9 min (5 steps) on 16 vCPUs, summing to 14 min.", "r²SCAN single point for the elastic constants, 12 runs (20 atoms): from 2 s (12 k-points) to 8 s (90 k-points) on 4 vCPUs (AMD EPYC), summing to 53 s.", "r²SCAN single point for the elastic constants, 4 runs (20 atoms, 90 k-points): 3 to 10 s each on 16 vCPUs, summing to 21 s.", "Together these used 5.7 vCPU-hours."]}}